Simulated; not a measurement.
{"formula": "GdCoO3", "space_group": "Pnma", "property": "magnetic ordering temperature, exchange couplings and magnons", "method": {"name": "r²SCAN+U (U = 2.3 eV on Co) fit to collinear orders' energies, with a classical Monte Carlo", "program": "The DFT code and UppASD 6.0.2", "known_error": "Our tests had too few crystals with such spins to give its error."}, "notes": ["These values belong to the calculated collinear order, which may well not be the real one, and another order would have others.", "The couplings are from the energies of collinear orders, with the relaxed crystal held. 20 runs were made, in cells of up to 40 atoms. The k-meshes have 24 to 54 points.", "The Curie–Weiss temperature is much rougher than an ordering temperature, and can have the wrong sign where couplings compete.", "With the same couplings, quantum spins S would have mean-field and Curie–Weiss temperatures (S + 1)/S times as large as these classical ones.", "The model leaves out the spins' dipolar energy, which matters where they order at a few kelvin.", "With a U the couplings and magnons may still be too strong. Classical spins order too low, which can hide that in the temperature.", "The remaining notes are on the crystal's structure and ground state.", "In our tests on oxides, the gap in r²SCAN with a U missed measured ones by 0.5 eV on average, and was about as often too wide as too narrow.", "r²SCAN+U can choose the wrong magnetic order, or give one to a crystal that really has none."], "caution": "Some of these results are doubtful; see the notes after them.", "structure": {"cell": {"a": 5.413, "b": 7.458, "c": 5.245}, "sites": [["Gd", "4c", 0.0578, 0.25, 0.486], ["Co", "4a", 0, 0, 0], ["O", "4c", 0.4785, 0.25, 0.5879], ["O", "8d", 0.2062, 0.546, 0.7026]], "relaxed_in": "r²SCAN+U (U = 2.3 eV on Co)", "starting_structure": "a guess, made by putting other elements into another crystal's structure, and relaxing or resizing it with learned potentials"}, "values": {"curie_temperature_K": null}, "ground_state": {"method": "r²SCAN+U", "program": "dft", "energy_above_hull_meV_per_atom": 0, "magnetic_order": "ferrimagnetic", "kind_of_order_is_decided_in_this_method": false}, "notes_on_the_results": {"notes": ["The fit is too poor for any of the figures below to be given as a value. Such a misfit comes from couplings of more than two spins, from orbitals that are filled differently in different orders, or from longer couplings than could be fitted.", "They are fitted to E = −Σ J e·e over pairs of unit vectors, so a positive J favours parallel spins. There are 7 couplings, out to 5.6 Å, which take in those of longer bonds. Of the couplings, 6 are too small to tell from none, and taken as none. The fit misses the energies by 0.55 meV per spin, where those energies span 1.7 meV per spin. The spins are Gd 7.0 μB, by the orders' net moments.", "The chief couplings in meV, each with the first atom's number of such neighbours and how their spins lie: Gd–Gd −0.43 (2 at 3.67 Å, half opposed).", "All of one atom's couplings add up to: Gd 0.00 meV. In such a sum each counts as positive where it favours this order. In the model, parallel spins lie 0.43 meV per spin above this order, with the structure held.", "Cooled in UppASD, the model ends in a spiral or canted state, 0.43 meV per spin below this order. In that state the Gd–Gd pairs at 3.67 Å that are parallel in this order have a mean cosine of −1.00. The gain is under twice what the fit misses its own energies by, so it doesn't show which state is really lower.", "In a classical Monte Carlo (UppASD) it is disordered even at a twenty-fifth of the 3.4 K of mean field, so no ordering temperature or magnons are given. Its couplings of over a twentieth of the strongest join the spins only into chains. The Curie–Weiss temperature is −3.4 K for these classical spins. In a ferrimagnet the Curie–Weiss temperature describes only the susceptibility far above the transition, and says little about the transition itself.", "The remaining notes are on the crystal's structure and ground state.", "Learned potentials relaxed some other structures of this formula and put them higher, and DFT didn't calculate them, so one may still be lower.", "The magnetic order is undecided, since the lowest states are too close to rank with confidence.", "The gap depends on the order: in r²SCAN+U and on the same k-points, another state, with opposed spins and no net moment, has a gap that is 0.25 eV wider."]}, "run_times": {"this_property": ["r²SCAN+U single point, 5 runs (20 atoms, 54 k-points, spin-polarised): 94 s to 5.9 min each on 4 vCPUs (Intel Xeon), summing to 15 min.", "r²SCAN+U single point, 15 runs (40 atoms, spin-polarised): from 49 s (3×3×3 k-mesh) to 3.3 min (24 k-points) on 16 vCPUs (Intel Xeon), summing to 30 min.", "UppASD, classical Heisenberg Monte Carlo temperature scan with the model's ground state (4 spins and 4 couplings per cell, supercells of some thousands of spins): 41 s on 16 vCPUs (AMD EPYC).", "Together these used 9.1 vCPU-hours."]}}